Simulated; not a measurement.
{"formula": "AgTi2S4", "space_group": "Fd-3m", "property": "magnetic moments under pressure", "method": {"name": "r²SCAN, from cells of slightly less and more volume with the shape and atoms relaxed, at 0 K", "program": "dft", "known_error": "In our tests of r²SCAN on three strongly magnetic metals, the net moment's fall with pressure was within 12% of the measured one in two of them, but three times too small in YFe₂, and in 29 crystals whose d ln m/d ln V was 1 or more, another meta-GGA found no magnetic order in half, and typically differed by a factor of two in the rest."}, "notes": ["The remaining notes are on the crystal's structure and ground state.", "Without a U, r²SCAN can turn an insulating sulfide or selenide with moments into a metal, as r²SCAN did GaV₄S₈ in our tests, though most such metals had no gap in HSE06 either."], "caution": "The crystal's structure or ground state is in some doubt; see the notes after the results.", "values": {"log_moment_slope_with_log_volume": 2.38, "hydrostatic_bulk_modulus_GPa": 87.3}, "structure": {"origin_choice": 2, "cell": {"a": 10.309}, "sites": [["Ag", "8a", 0.125, 0.125, 0.125], ["Ti", "16d", 0.5, 0.5, 0.5], ["S", "32e", 0.2615, 0.2615, 0.2615]], "relaxed_in": "r²SCAN", "starting_structure": "a calculated one, made by putting other elements into a structure from the Materials Project or the Crystallography Open Database and relaxing it with the learned potential PET-OMat"}, "ground_state": {"method": "r²SCAN", "program": "dft", "energy_above_hull_meV_per_atom": 23, "magnetic_order": "ferromagnetic"}, "notes_on_the_results": {"notes": ["With 2% less and more volume (steps of 0.02 in ln V), and the shape and atoms relaxed, in the same magnetic order, the pressure changes by +1.83 and −1.66 GPa, which is a bulk modulus of 87.3 GPa.", "The integral of the spin density's size, which is 0.17 μB per atom, changes by −4.30% when squeezed and by +5.22% when stretched, so d ln m/d ln V is 2.38. The net moment changes by −0.028 and +0.035 μB per formula unit.", "The remaining notes are on the crystal's structure and ground state.", "DFT often gives a metal weak moments that the real one lacks, so this one's may not be real."]}, "run_times": {"this_property": ["r²SCAN relaxation in a fixed cell, 3 runs (14 atoms, 7×7×7 k-mesh, spin-polarised): from 11 s (1 step) to 28 s (3 steps) on 16 vCPUs (Intel Xeon), summing to 63 s."]}}